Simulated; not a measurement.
{"title": "SF₆ breaking its S–F bond, on bare NiAl(110)", "sort": "an etchant's dissociation", "process": "chemical etching, by neutral molecules or atoms in a vacuum, with no ions, light or solvent", "equation": "the surface + SF₆(g) → 2 F (each on 1 Al) + SF₄ (on 1 Ni), where S65–F68 is stretched by over a fifth, where the SF₄ is held only through its F, with no bond from its S to the surface", "notation": "A star marks an atom that is bound to the rest of the solid, a dot a dangling bond, and (g) one molecule or atom in the gas.", "surface": "bare NiAl(110).", "molecules": ["SF₆, sulfur hexafluoride"], "series": [{"series": "A molecule breaks one of its bonds on a bare surface (the surface: bare NiAl(110))", "what_changes": "the etchant", "here": "SF₆"}, {"series": "A molecule breaks one of its bonds on a bare surface (the etchant: SF₆)", "what_changes": "the surface and its site", "here": "bare NiAl(110)"}], "method": {"slab": "The slab was cut from the bulk crystal, with 4 atomic layers. The lowest 2 are held at the bulk's places. For this record DFT relaxed all but the 32 held atoms of the slab's 64 (Al₃₂Ni₃₂), in a periodic cell of 11.43 by 9.90 Å at 125° (0.92 nm²) that is 25 Å high.", "dft": "Plane-wave PAW DFT, with a cutoff of 570 eV (around which the plane waves fade out), a 3×3 mesh of k-points centred on Γ, Gaussian smearing of 0.2 eV and a dipole correction. Each gas is one molecule in a box, at the same cutoff. Structures were converged on r²SCAN+rVV10's own forces, to 0.03 eV/Å unless a doubt says otherwise, by our optimiser, in which a learned potential only chooses the next point. Each energy is then a single point with a search for lower electronic states, magnetic ones included. The values in rev-vdW-DF2 and RPBE are such single points on r²SCAN+rVV10's structures, and not those methods' own minima or saddles. RPBE has no dispersion term, so can put a state that dispersion binds, as it does a large adsorbed molecule, far too high.", "search": "Paths were searched with the potential PET-MAD (PET-MAD-S 1.6, learned from r²SCAN without spin), with D3(BJ) added. From 8 choices of reacting atoms it relaxed 96 poses with the bonds half made, tried to climb from 6 of them to saddles, and drove the bonds from 10 other starts, and found 7 paths, repeats included. The choices were of these sorts: with only F drawn to Al; with only F drawn to Ni; with F drawn to Al and S to Al; with F drawn to Ni and S to Al; with F drawn to Al and S to Ni; with F drawn to Ni and S to Ni. 5 of the lowest paths were then tried in DFT. The record gives one that runs downhill from the gas if there is one, and otherwise the lowest, preferring those without side reactions. Each saddle has a negative curvature in DFT, and was followed down on both sides. A lower path, or another reaction altogether, may exist. Any barrier between the gas and the path's start wasn't searched for in DFT. Beside those counts, a second search from 22 new starts, with another learned potential, offered DFT no further path. The lowest product was sought from poses of the whole gas, and then by 614 relaxations in another learned potential, with the fragments set down at random sites or as in like cases' products. DFT relaxed 7 of the forms that those searches gave, and 1 more, built by rule from this or like cases' products. The times that are listed leave out those searches' runs on the potentials.", "zero_point_terms": "They are harmonic, from the vibrations of 14 atoms at and around the reacting bonds, with all the others held.", "warnings": "The optimiser's points go through the program's interface for dynamics, which can warn of a trajectory's energy whenever the search jumps to an unrelated structure. A real change of electronic state at a given structure shows against its single point, and is then listed as a doubt."}, "known_errors": ["This sort of step hasn't been checked against measurements. Where 17 saddles from the same search were set against experiments, mostly for small molecules on silicon and metals, r²SCAN+rVV10's energy from the gas was off by 0.38 eV on average (70% of their mean size), and too low in 16. In a related check of 14 measured bonds of H, O, Cl and I atoms to metals, r²SCAN+rVV10 overbound by a mean 12% (28% in the four with a halogen), where RPBE erred by 5%.", "In a random 44 steps with a whole barrier, a harder search from another seed moved that by a mean 0.04 eV (3%), and lowered no highest saddle by over 0.05 eV, but in two it found only a barrier 0.3 or 0.5 eV (5 or 48%) higher. Of eight with a partial or stray path, it lowered one by 1.05 eV (75% of those barriers' mean). Of 11 with no barrier, it gave a saddle in one. ", "Energies are electronic ones, extrapolated to no smearing, with no zero-point, thermal or entropy terms and no spin–orbit coupling. They hold for this slab and coverage, and the slab's size wasn't varied for this case."], "doubts": ["Some of these results are doubtful; see the notes after them."], "reacting_bonds": {"mechanism_searched": "One S–F bond parts. The halves were drawn towards open atoms of the surface, but are free to end anywhere, or to part further.", "site_and_mechanism": "with only F drawn to Ni", "bonds_to_break": ["F66–S65"], "pairs_that_the_search_drew_together": ["Ni49–F66"]}, "outcome": "One saddle was found on the path. The lowest product found in which three of the gas's bonds have parted is 3 F (each on 1 Al) + SF₃ (on 1 Ni). DFT also met a lower product, in which more of the gas's bonds have parted, for a reaction energy of -5.92 eV in r²SCAN+rVV10. A separate search gave no usable product with just one of the gas's bonds parted.", "values": [{"quantity": "barrier", "definition": "The energy of the saddle less that of the path's start.", "eV": {"r²SCAN+rVV10": 0.41, "rev-vdW-DF2": 0.14, "RPBE": 0.32}, "agreement": "The slab's 2 methods with dispersion span 0.27 eV, or 66% of r²SCAN+rVV10's value.", "zero_point_term_to_add_eV": {"r²SCAN+rVV10": -0.1}}, {"quantity": "saddle's energy from the gas", "definition": "The energy of the saddle less that of the reactants apart. It's negative where the saddle lies below the gas's level.", "eV": {"r²SCAN+rVV10": 0.2, "rev-vdW-DF2": -0.03, "RPBE": 0.41}, "agreement": "The slab's 2 methods with dispersion lie on both sides of zero, and span 0.23 eV, or 115% of r²SCAN+rVV10's value. RPBE, without dispersion, has the same sign as r²SCAN+rVV10.", "zero_point_term_to_add_eV": {"r²SCAN+rVV10": -0.1}}, {"quantity": "reverse barrier", "definition": "The energy of the saddle less that of the path's end.", "eV": {"r²SCAN+rVV10": 3.6, "rev-vdW-DF2": 3.63, "RPBE": 3.32}, "agreement": "The slab's 2 methods with dispersion span 0.03 eV, or 1% of r²SCAN+rVV10's value.", "zero_point_term_to_add_eV": {"r²SCAN+rVV10": 0.04}}, {"quantity": "largest rise", "definition": "Each method's own largest rise from one state to a later one, between the reactants and the products, among the states that it calculated. In r²SCAN+rVV10 it's from the path's start to the saddle.", "eV": {"r²SCAN+rVV10": 0.41, "rev-vdW-DF2": 0.14, "RPBE": 0.41}, "agreement": "The slab's 2 methods with dispersion span 0.27 eV, or 66% of r²SCAN+rVV10's value.", "zero_point_term_to_add_eV": {"r²SCAN+rVV10": -0.1}}, {"quantity": "adsorption energy", "definition": "The energy of the path's start less that of the reactants apart. It's negative where the gas binds, before it reacts. Only places near the reacting sites were searched.", "eV": {"r²SCAN+rVV10": -0.21, "rev-vdW-DF2": -0.17, "RPBE": 0.09}, "agreement": "The slab's 2 methods with dispersion agree on the sign, and span 0.04 eV, or 19% of r²SCAN+rVV10's value. RPBE, without dispersion, has the opposite sign to r²SCAN+rVV10.", "zero_point_term_to_add_eV": {"r²SCAN+rVV10": 0.01}}, {"quantity": "reaction energy", "definition": "The energy of the path's end less that of the reactants apart. It's negative where the step releases energy. The product is the minimum in which this path ends, and may not be the lowest.", "eV": {"r²SCAN+rVV10": -3.4, "rev-vdW-DF2": -3.66, "RPBE": -2.91}, "agreement": "The slab's 2 methods with dispersion agree on the sign, and span 0.26 eV, or 8% of r²SCAN+rVV10's value. RPBE, without dispersion, has the same sign as r²SCAN+rVV10.", "zero_point_term_to_add_eV": {"r²SCAN+rVV10": -0.14}}, {"quantity": "reaction energy to the lowest product found", "definition": "The energy of a further splitting, to the lowest product of a separate search over sites and conformers, which a learned potential proposed and DFT relaxed. No path to that product was calculated. This case's series take this value. In it S65 is bonded to F71, F68, F70 and Ni55; F66 is bonded to Al57; F67 is bonded to Al61; F69 is bonded to Al60.", "eV": {"r²SCAN+rVV10": -4.29, "rev-vdW-DF2": -4.28, "RPBE": -3.3}, "agreement": "The slab's 2 methods with dispersion agree on the sign, and span 0.01 eV, or 0% of r²SCAN+rVV10's value. RPBE, without dispersion, has the same sign as r²SCAN+rVV10."}], "rate_constants": {"about": "log₁₀ of rates in s⁻¹ over one saddle at one site, by harmonic transition-state theory. Each takes its method's energies, and r²SCAN+rVV10's quantum vibrations of the atoms that the zero-point terms cover, with those under 50 cm⁻¹ raised to that. The spread is that of the methods with dispersion. It isn't the whole error, since tunnelling, other paths, anharmonic motion and the other atoms' entropy are left out. None is given where a barrier is too low for the theory, or from a molecule that the method binds by under 3kT. They haven't been checked against measurements, and aren't rates of growth or etching.", "tables": [{"of": "From the gas over the saddle. It's for a free site and an ideal gas at 1 Torr, and holds while adsorbed molecules mostly desorb again. None is given where they would mostly fill the site.", "rates": [{"celsius": 25, "log10_per_second": {"r²SCAN+rVV10": 0.3, "rev-vdW-DF2": 4.1, "RPBE": -3.4}, "spread_in_decades": 3.8}, {"celsius": 250, "log10_per_second": {"r²SCAN+rVV10": 1.8, "rev-vdW-DF2": 4.0, "RPBE": -0.3}, "spread_in_decades": 2.2}, {"celsius": 600, "log10_per_second": {"r²SCAN+rVV10": 2.8, "rev-vdW-DF2": 4.2, "RPBE": 1.6}, "spread_in_decades": 1.4}]}, {"of": "From the path's start over the saddle. The molecule can desorb instead, so this doesn't rank gases by how readily they react.", "rates": [{"celsius": 25, "log10_per_second": {"r²SCAN+rVV10": 7.6, "rev-vdW-DF2": null, "RPBE": null}}, {"celsius": 250, "log10_per_second": {"r²SCAN+rVV10": 10.2, "rev-vdW-DF2": null, "RPBE": null}}]}, {"of": "Backwards from the path's end over the saddle.", "rates": [{"celsius": 25, "log10_per_second": {"r²SCAN+rVV10": -49.8, "rev-vdW-DF2": -50.4, "RPBE": -45.2}, "spread_in_decades": 0.6}, {"celsius": 250, "log10_per_second": {"r²SCAN+rVV10": -23.5, "rev-vdW-DF2": -23.9, "RPBE": -20.9}, "spread_in_decades": 0.4}, {"celsius": 600, "log10_per_second": {"r²SCAN+rVV10": -9.6, "rev-vdW-DF2": -9.8, "RPBE": -8.0}, "spread_in_decades": 0.2}]}]}, "states": {"about": "All of these are r²SCAN+rVV10's, unless a key names another method. An atom's number is its place in the cell, and a bonded neighbour is any atom within about 1.3 times the sum of the covalent radii, which at a saddle can be a mere contact. Energies count from the surface before the step, with any arriving gas far away. An imaginary wavenumber is from DFT's curvature along a direction that the optimiser's model gave, so its size is a lower limit. Where a molecule has no bound empty level, its LUMO is a state of its box. A d band's centre is taken from 10 eV below the Fermi level to 5 eV above. The dipole is the whole cell's, and is positive where its positive end is on top.", "in_order": [{"state": "the surface before the step", "is": "a minimum", "bonded_neighbours_Å": {"Ni49": "Al47 2.38, Al41 2.38, Al57 2.48, Al63 2.48, Al64 2.48, Al62 2.48"}, "bader_charges_e": {"Ni49": -1.81}, "work_function_eV": 4.87, "d_band_centres_from_the_fermi_level_eV": {"Ni49": -1.76}, "dipole_e_Å": 0.08}, {"state": "the arriving gas", "is": "a molecule of SF₆", "lengths_Å": {"F66–S65": 1.57}, "bonded_neighbours_Å": {"S65": "F67 1.57, F71 1.57, F69 1.57, F70 1.57, F66 1.57, F68 1.57", "F66": "S65 1.57"}, "bader_charges_e": {"S65": 4.15, "F66": -0.69}, "homo_lumo_gap_eV": {"r²SCAN+rVV10": 8.23}}, {"state": "the path's start", "is": "a minimum", "energy_eV": -0.21, "lengths_Å": {"F66–S65": 1.58, "Ni49–F66": 4.41}, "bonded_neighbours_Å": {"Ni49": "Al41 2.38, Al47 2.38, Al63 2.48, Al57 2.48, Al62 2.48, Al64 2.48", "S65": "F71 1.57, F70 1.57, F69 1.57, F67 1.57, F68 1.58, F66 1.58", "F66": "S65 1.58"}, "bader_charges_e": {"Ni49": -1.79, "S65": 4.14, "F66": -0.71, "sum over the atoms from the gas": -0.05}, "work_function_eV": 4.79, "dipole_e_Å": 0.12}, {"state": "the saddle", "is": "a saddle", "energy_eV": 0.2, "lengths_Å": {"F66–S65": 1.84, "Ni49–F66": 3.57}, "imaginary_wavenumber_per_cm": 383, "bonded_neighbours_Å": {"Ni49": "Al41 2.37, Al47 2.37, Al62 2.48, Al64 2.48, Al63 2.48, Al57 2.49, Ni36 2.77", "S65": "F71 1.56, F70 1.59, F69 1.60, F68 1.60, F67 1.60, F66 1.84", "F66": "S65 1.84, Al57 1.99"}, "bader_charges_e": {"Ni49": -1.82, "S65": 3.63, "F66": -0.71, "sum over the atoms from the gas": -0.43}, "work_function_eV": 4.77, "dipole_e_Å": 0.13, "other_bonds_since_the_reactants": "Al57–F66 formed"}, {"state": "the path's end", "is": "a minimum", "energy_eV": -3.4, "lengths_Å": {"F66–S65": 2.56, "Ni49–F66": 3.27}, "bonded_neighbours_Å": {"Ni49": "F68 2.08, Al47 2.38, Al41 2.43, Al62 2.48, Al63 2.48, Al64 2.59, Al57 2.59", "S65": "F70 1.55, F71 1.55, F69 1.62, F68 1.90", "F66": "Al57 1.71"}, "bader_charges_e": {"Ni49": -1.4, "S65": 2.68, "F66": -0.89, "sum over the atoms from the gas": -1.79}, "work_function_eV": 5.1, "dipole_e_Å": -0.04, "other_bonds_since_the_reactants": "Ni49–F68, Al57–F66 and Al64–F67 formed, and S65–F67 parted"}]}, "structures": {"about": "Positions in Å of the reacting groups and the atoms that hold them, with the vacuum along +z. The minima and saddles are r²SCAN+rVV10's. The slab is periodic in its plane, so two bonded atoms may be printed a cell apart.", "the path's start": "Ni36 2.86 6.06 10.01; Al41 4.29 4.04 10.04; Al47 1.43 4.04 10.04; Ni49 2.86 4.04 11.94; Al57 4.29 6.06 12.12; Al62 1.43 2.02 12.14; Al63 1.43 6.06 12.13; Al64 4.29 2.02 12.13; S65 4.20 4.85 16.35; F66 4.63 6.06 15.44; F67 5.05 3.87 15.46; F68 2.95 4.60 15.43; F69 5.45 5.11 17.27; F70 3.34 5.83 17.24; F71 3.77 3.64 17.27", "the saddle": "Ni36 2.87 6.06 10.03; Al41 4.29 4.04 10.04; Al47 1.43 4.04 10.03; Ni49 2.85 4.04 11.93; Al57 4.29 6.05 12.26; Al62 1.43 2.02 12.13; Al63 1.41 6.06 12.12; Al64 4.29 2.02 12.13; S65 4.28 5.54 15.87; F66 4.30 6.36 14.22; F67 4.59 4.15 15.15; F68 2.71 5.28 15.67; F69 5.84 5.84 15.98; F70 3.96 6.97 16.50; F71 4.25 4.86 17.27", "the path's end": "Ni36 2.88 6.06 10.09; Al41 4.27 4.04 10.11; Al47 1.43 4.04 10.04; Ni49 2.76 4.04 12.01; Al57 4.32 6.09 12.29; Al62 1.36 2.00 12.08; Al63 1.36 6.08 12.08; Al64 4.32 1.99 12.29; S65 3.75 4.04 15.44; F66 4.43 6.03 13.99; F67 4.42 2.05 13.99; F68 2.44 4.04 14.06; F69 4.74 4.04 16.72; F70 2.92 5.20 16.05; F71 2.91 2.88 16.05"}, "notes_on_the_results": {"doubts": ["By the path's end, S65–F67 parted too. The search didn't ask for that, and the energies include it.", "The single point of the saddle has a force of 0.20 eV/Å, where the run that made its structure had 0.03."]}, "run_times": ["search for the step's paths with the learned potential PET-MAD and D3(BJ) (71 atoms): 1,984 s on 16 vCPUs (AMD EPYC).", "starts for a second search with the learned potential PET-MAD and D3(BJ) (71 atoms): 315 s on 8 vCPUs (AMD EPYC).", "searches for saddles and their ends with a learned potential, and not DFT (71 atoms): 193 s on one shared H100.", "r²SCAN+rVV10 relaxation, with the learned potential PET-MAD choosing the steps, 12 runs (64 to 71 atoms): 108 to 840 s each on 16 vCPUs (AMD EPYC, AMD EPYC 9755, Intel Xeon, Intel Xeon 6975P-C).", "r²SCAN+rVV10 single point, with a search for lower electronic states, 15 runs (64 to 71 atoms): 417 to 1,104 s each on 16 vCPUs (AMD EPYC, AMD EPYC 9755, Intel Xeon, Intel Xeon 6975P-C).", "r²SCAN+rVV10 relaxation of a molecule in the DFT code, with the learned potential PET-MAD choosing the steps (7 atoms): 19 s on 8 vCPUs (AMD EPYC).", "r²SCAN+rVV10 single point of a molecule in the DFT code, with a search for lower electronic states (7 atoms): 17 s on 8 vCPUs (AMD EPYC).", "r²SCAN+rVV10 search for saddles and their ends in the DFT code, with the learned potential PET-MAD choosing the steps (71 atoms): 2,383 s on 16 vCPUs (AMD EPYC).", "rev-vdW-DF2 single point, with a search for lower electronic states, 2 runs (64 to 71 atoms): 267 to 351 s each on 16 vCPUs (Intel Xeon, Intel Xeon 6975P-C).", "RPBE single point, with a search for lower electronic states, 2 runs (64 to 71 atoms): 262 s each on 16 vCPUs (Intel Xeon, Intel Xeon 6975P-C).", "rev-vdW-DF2 single point of a molecule in the DFT code, with a search for lower electronic states (7 atoms): 13 s on 8 vCPUs (AMD EPYC).", "RPBE single point of a molecule in the DFT code, with a search for lower electronic states (7 atoms): 8 s on 8 vCPUs (AMD EPYC).", "rev-vdW-DF2 single points on 3 structures in the DFT code, with a search for lower electronic states (71 atoms): 1,237 s on 16 vCPUs (Intel Xeon).", "RPBE single points on 3 structures in the DFT code, with a search for lower electronic states (71 atoms): 973 s on 16 vCPUs (Intel Xeon).", "r²SCAN+rVV10 force constants by finite differences in the DFT code, 4 runs (64 to 71 atoms): 1,032 to 3,431 s each on 16 vCPUs (Intel Xeon).", "r²SCAN+rVV10 force constants by finite differences in the DFT code (7 atoms): 94 s on 8 vCPUs (AMD EPYC)."]}